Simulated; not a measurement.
{"formula": "MgIn2", "space_group": "Cmcm", "property": "plasma frequency and Fermi velocity", "method": {"name": "r²SCAN", "program": "The DFT code and BoltzTraP2 26.3.1", "known_error": "In our tests on 28 metals, its plasma frequencies missed the measured ones by 13% in the median and were mostly too high, most of all in the magnets Fe and FeSn, at 1.7 and 2.6 times the measured."}, "notes": ["BoltzTraP2 interpolated the bands from 4356 irreducible k-points. The sums over the Fermi surface are at 300 K, without spin–orbit coupling. The plasma frequency is Drude's, unscreened. All electrons are taken to have one mean free path λ, which isn't calculated. Correlations that make electrons heavier are left out."], "caution": "The crystal's structure or ground state is in some doubt; see the notes after the results.", "structure": {"cell": {"a": 9.39, "b": 5.571, "c": 5.606}, "sites": [["Mg", "4c", 0, 0.2289, 0.25], ["In", "8g", 0.1677, 0.7313, 0.25]], "relaxed_in": "r²SCAN", "starting_structure": "a calculated one from the Materials Project"}, "values": {"plasma_frequency_eV": 8.55, "rms_fermi_velocity_1e5_m_per_s": 13.0, "resistivity_times_mean_free_path_1e-16_ohm_m2": 9.28, "lowest_plasma_frequency_eV": 8.13, "highest_plasma_frequency_eV": 8.76, "resistivity_times_mean_free_path_along_best_axis_1e-16_ohm_m2": 8.92, "resistivity_times_mean_free_path_along_worst_axis_1e-16_ohm_m2": 10.1}, "ground_state": {"method": "r²SCAN", "program": "dft", "energy_above_hull_meV_per_atom": 55, "magnetic_order": "none"}, "notes_on_the_results": {"notes": ["The plasma frequency is 8.76 eV along c, 8.74 along b and 8.13 along a, with a root mean square of 8.55. On their own k-mesh, these sums have 0.40 states per eV and atom at the Fermi level.", "The resistivity times λ is 8.92 × 10⁻¹⁶ Ω m² along c, 8.94 along b and 10.1 along a, with a harmonic mean of 9.28.", "The remaining notes are on the crystal's structure and ground state.", "Another structure of this formula, one built by analogy with a form of MgAl₂, in space group I4_1/amd, lies 36 meV per atom below the crystal."]}, "run_times": {"this_property": ["r²SCAN single point with band energies (6 atoms, 300 k-points, bands at 108 k-points): 20 s on 4 vCPUs (Intel Xeon).", "r²SCAN single point with band energies, 9 runs (6 atoms, 300 k-points): from 6 s (bands at 240 k-points) to 26 s (bands at 2,178 k-points) on 16 vCPUs (Intel Xeon), summing to 2.1 min.", "BoltzTraP2, band interpolation and Boltzmann transport, 4 runs (6 atoms, 6 bands): from 9 s (108 irreducible k-points) to 18 s (1,635 irreducible k-points) on 4 vCPUs (AMD EPYC), summing to 47 s.", "BoltzTraP2, band interpolation and Boltzmann transport (6 atoms, 6 bands, 4,356 irreducible k-points): 52 s on 32 vCPUs (AMD EPYC).", "Together these used 66 vCPU-minutes."]}}